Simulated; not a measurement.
{"formula": "C2H10Ce2F10N2", "space_group": "C2/c", "property": "spin–orbit splittings at the band edges", "method": {"name": "r²SCAN with spin–orbit coupling", "program": "dft", "known_error": "In our tests on 11 semiconductors with no atom heavier than tellurium, r²SCAN's split-off energies were typically 5% under the measured ones (in Carrier and Wei, arXiv:cond-mat/0403409), while its gaps are usually too narrow, and its spin splittings have had only one test against measurement (Sakano et al., arXiv:1205.3005)."}, "notes": ["The bands, and so the gap, were made self-consistent with spin–orbit coupling, with no atom moved.", "The crystal has an inversion, which with time reversal keeps every level twofold, so no band's spins are split.", "Coordinates of k are in the reciprocal axes of the conventional cell.", "The remaining notes are on the crystal's structure and ground state.", "The gap in r²SCAN+rVV10 is typically 20 to 30% too narrow, by our tests."], "values": {"r²SCAN_gap_without_the_coupling_eV": 2.64, "r²SCAN_gap_with_the_coupling_eV": 2.51, "valence_top_at": "zone-boundary point k = (1, 0, 0)", "conduction_bottom_at": "near k = (0, 0, 0.17)", "valence_spin_splitting_meV": 0, "valence_spin_splitting_coefficient_α_eV_Å": 0, "conduction_spin_splitting_meV": 0, "conduction_spin_splitting_coefficient_α_eV_Å": 0}, "structure": {"cell": {"a": 15.71, "b": 7.046, "c": 8.674, "beta": 90.84}, "sites": [["N", "8f", 0.0449, 0.2456, 0.4878], ["H", "8f", -0.001, 0.3086, 0.4173], ["H", "8f", 0.0437, 0.1109, 0.8726], ["H", "8f", 0.0626, 0.0159, 0.6363], ["H", "8f", 0.0632, 0.3439, 0.5695], ["H", "8f", 0.0978, 0.2152, 0.4234], ["Ce", "8f", 0.2202, 0.4076, 0.1707], ["C", "8f", 0.012, 0.0715, 0.5615], ["F", "8f", 0.0805, 0.4279, 0.1709], ["F", "8f", 0.1692, 0.1138, 0.2924], ["F", "8f", 0.1752, 0.1798, 0.9997], ["F", "8f", 0.1795, 0.2729, 0.7068], ["F", "8f", 0.1975, 0.4515, 0.4299]], "relaxed_in": "r²SCAN+rVV10", "starting_structure": "a measured one from the Crystallography Open Database"}, "ground_state": {"method": "r²SCAN+rVV10", "program": "dft", "energy_above_hull_meV_per_atom": 97, "magnetic_order": "none"}, "notes_on_the_results": {"notes": ["Without the coupling, neither edge is a threefold level that lies clear of the other bands, so no split-off energy is given."]}, "run_times": {"this_property": ["r²SCAN single point, 2 runs (52 atoms): 9 s (24 k-points) and 18 s (100 k-points) on 16 vCPUs (AMD EPYC).", "r²SCAN single point with band energies, 2 runs (52 atoms, 24 k-points): 14 s (bands at 21 k-points) and 22 s (bands at 64 k-points) on 16 vCPUs (AMD EPYC).", "r²SCAN+SOC single point with band energies (52 atoms, 24 k-points, with a search for the band edges over many further k-points): 39 s on 16 vCPUs (AMD EPYC).", "Together these used 27 vCPU-minutes."]}}